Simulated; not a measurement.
{"property": "capture of carriers at a defect's level", "host": "tetragonal SrTiO₃", "formula": "SrTiO3", "space_group": "I4/mcm", "defect": "Os on a site of Ti", "symbol": "Os_Ti", "level": "(+2/+1)", "series": ["Capture at the levels of Os_Ti in tetragonal SrTiO₃", "Capture at the (+2/+1) level of Os_Ti in tetragonal SrTiO₃, alone and with a neighbouring defect", "Capture at the (+2/+1) level of defects on a site of Ti in tetragonal SrTiO₃", "Capture at the (+2/+1) level of Os on a cation's site, in several hosts"], "method": "Every value is calculated by DFT, and not measured, in our plane-wave PAW DFT code. Each is under its method's name: the screened hybrid HSE06; DD-r²SCAN, which is r²SCAN with a share of 1/ε∞ = 0.177 of unscreened exact exchange; the middle-range hybrid HISS; or plain r²SCAN, whose gap is too narrow. The cell has 130 sites, on r²SCAN's lattice, with one mean-value k-point and smooth cutoffs centred on 510 eV (HSE06 and HISS) and 540 eV (DD-r²SCAN and r²SCAN). Each charge's start came from a search of many sites, shapes and spins in r²SCAN and HSE06. HSE06 relaxed those starts. To find two states that a downhill path joins, one charge's structure is then given the other charge and relaxed. Each method relaxed both states at those spins, and followed each along the line through the minima, with closed shells kept unpolarised. Lower electronic states were searched for at both minima's structures, and not at the other points. The points take a looser SCF tolerance than the default, which moved a test's energy by under 0.2 meV. Where the carrier leaves its orbital on the defect, the difference of the two curves is extended as a straight line. Levels have Kumagai and Oba's correction (Phys. Rev. B 89, 195205), and count from that method's own band edges. The ions beyond the cell are added, as a second vibration that a point charge displaces, to the relaxation energies, Huang–Rhys factors, light, barriers and cross-sections. Cross-sections follow Alkauskas, Yan and Van de Walle (Phys. Rev. B 90, 075202), on each method's anharmonic curves. All take HSE06's electron–phonon coupling with the bands within 26 meV of the edge, uncorrected for the cell's charge, and a point charge's Sommerfeld factor at HSE06's harmonic mean mass. That analysis is by our own code. There is no spin–orbit coupling, dispersion term, vibrational entropy or narrowing of the gap by vibrations.", "lab_check": {"result": "This kind missed most of the marks that were set before it was compared with measurements. Only its levels passed. The figures are HSE06's, mostly for Si, Ge and GaN, and no gate oxide or silicon nitride was checked.", "levels": "Passed in HSE06 and DD-r²SCAN, and missed in the other two. 55 of 57 were found, and missed by 0.13 eV on average (10% of the gap), and by up to 0.67. DD-r²SCAN's missed by 0.13, HISS's by 0.18 and r²SCAN's by 0.28. Differences within a host missed by 0.14 eV, which is 90% of their mean size, though those over 0.2 eV had the right sign in 93% of pairs. The only three in oxides (Ga₂O₃ and ZnO) were all about 0.4 eV too shallow (34 to 71% of their depth). HSE06's gaps of GaN and AlN are 8% too narrow, and the other hybrids' 5 to 16% too wide. Oxides' gaps may be further off.", "relaxation_energies": "Missed. 20 were too large by 0.17 eV on average (53% of the measured mean), as an offset and not a factor, and the other hybrids' were larger still. In GaN about 0.07 eV of that comes from how the measured ones are defined. Changes within a host were good to 28%, and those over 0.1 eV had the right sign in 96% of pairs. Ten phonon energies were 37% too low, largely as they leave out the ions beyond the cell.", "light": "Missed. All 16 energies were too low, by 0.45 eV on average (17%; DD-r²SCAN's missed by 12% and HISS's by 11%) and by up to 1.3 in ZnO, though changes over 0.2 eV within a host all had the right sign. Ten widths in GaN were within 11% on average, but their order was unreliable.", "cross_sections": "Missed badly. 30 of 44 got a value. The 16 that release under three times their relaxation energy were off by a median factor of 10, and by up to 10⁵. The other 14 were off by a median factor of about 6,000, and by up to 10¹⁰ or more, nearly all too low, as were all 7 at attractive centres.", "barriers": "Missed. The cross-sections' own had a value for only 11, which missed by 0.02 eV on average, or as much as their size. Of the 16 classical barriers on the curves, 8 were under 0.1 eV, and the rest were 0.12 to 2.3 eV. So a high barrier or a small cross-section here doesn't show that the real capture is slow."}, "known_error": "A random sample, of 69 levels of 25 defects, was repeated in HSE06 in a cell about twice as large, at one k-point. In gaps over 2 eV the levels moved by 0.3% of the gap on average, the relaxation energies by 1.5% of their mean and the barriers by 5% of theirs. In narrower gaps those were 1.3%, 7% and 27%, the last mostly in a few cases. Cross-sections typically moved under twofold, but at worst by over 10⁵ (in Ge). By the later, fuller set of those repeats, about one in nine distances between the minima, and one in seven Huang–Rhys factors, moved by 10% or more. Searching 26 crossings in all coordinates changed their barriers by about 20% of their mean, and lowered 5 by over 0.1 eV. In a small cell, VASP's HSE06 repeated 172 sums of the two relaxation energies to 0.3% of their mean in the wider gaps, and to 0.5% in the narrower. In one more it ended in another electronic state, and was 55% higher. A barrier that rests on an extended curve is rough. Searching 47 defects again, with three times the random moves, found a state that was over 0.1 eV lower at 5 of their 154 stable charges (3%), all in oxides.", "definitions": "Q is the mass-weighted distance along the straight line from the higher charge's minimum (x = 0) to the lower's (x = 1). A charge's relaxation energy is its energy at the other's structure above its own minimum. Its phonon energy is from the cell's curvature along Q about that minimum, and its Huang–Rhys factor counts the phonons in its relaxation. A barrier on the curves is the least classical energy at which the two states meet, with the carrier at its band's edge. Tunnelling or a crossing off the line can make a real activation energy far lower, and a repulsive centre's field adds to it. Marcus's is (released − λ)²/4λ, for the mean relaxation energy λ, where the two are within twofold. A capture is inverted if it releases more than the final charge's relaxation energy. Light's energies are vertical ones, between the level and that band's edge. They're given where they lie in the gap and both charges keep the carrier on the defect, and don't show that it glows. A width is at half height, for a Gaussian. It takes one vibration along the line for all those in the cell, and so is narrower than they would give wherever soft and stiff ones both take part. A cross-section is for direct capture by many phonons alone, into one final structure, and is the coefficient over √(3kT/m), with the density-of-states mass. It leaves out capture through excited or hydrogen-like states, other vibrations, Auger capture and light, so a real one can be far larger. The carrier is taken to be in its band, though many oxides trap holes by themselves. A host's atom between the sites, with an empty site beside it, has sometimes just swung aside by about 1 Å, with its bonds whole. A small v is a vacancy.", "notes_with_values_in_HSE06_unless_they_name_another_method": ["This host has a very soft polar vibration, so its values depend more than most on the cell and the lattice.", "Some of these results are doubtful; see the notes after them."], "band_gap_eV": {"HSE06": 3.35, "DD-r²SCAN": 3.75, "HISS": 4.06, "r²SCAN": 2.3}, "level_above_valence_band_eV": {"HSE06": 1.29, "DD-r²SCAN": 1.39, "HISS": 1.46, "r²SCAN": 0.86}, "distance_between_the_minima_u½Å": {"HSE06": 1.54, "DD-r²SCAN": 1.47, "HISS": 1.48, "r²SCAN": 1.44}, "longest_move_of_an_atom_Å": {"HSE06": 0.07, "DD-r²SCAN": 0.07, "HISS": 0.08, "r²SCAN": 0.06}, "part_of_each_relaxation_energy_from_ions_beyond_the_cell_eV": 0.31, "states": [{"charge": 2, "net_spin_μB": 2, "structure_in_HSE06": "One Os lies on a 6-fold site of Ti, with 6 O at 1.87 to 1.96 Å.", "relaxation_energy_eV": {"HSE06": 0.88, "DD-r²SCAN": 0.87, "HISS": 0.98, "r²SCAN": 0.73}, "phonon_energy_meV": {"HSE06": 46, "DD-r²SCAN": 48, "HISS": 51, "r²SCAN": 43}, "Huang_Rhys_factor": {"HSE06": 16.0, "DD-r²SCAN": 15.0, "HISS": 17.0, "r²SCAN": 13.0}}, {"charge": 1, "net_spin_μB": 3, "structure_in_HSE06": "One Os lies on a 6-fold site of Ti, with 6 O at 1.93 to 1.96 Å.", "relaxation_energy_eV": {"HSE06": 0.91, "DD-r²SCAN": 0.91, "HISS": 1.01, "r²SCAN": 0.77}, "phonon_energy_meV": {"HSE06": 46, "DD-r²SCAN": 48, "HISS": 52, "r²SCAN": 44}, "Huang_Rhys_factor": {"HSE06": 16.0, "DD-r²SCAN": 16.0, "HISS": 17.0, "r²SCAN": 14.0}}], "electron_capture": {"reaction": "Os_Ti(+2) + e⁻ → Os_Ti(+1)", "centre": "attractive", "energy_released_eV": {"HSE06": 2.06, "DD-r²SCAN": 2.36, "HISS": 2.6, "r²SCAN": 1.44}, "Marcus's_barrier_eV": {"HSE06": 0.38, "DD-r²SCAN": 0.6, "HISS": 0.64, "r²SCAN": 0.16}, "emitted_light_eV": {"HSE06": 1.15, "DD-r²SCAN": 1.45, "HISS": 1.59, "r²SCAN": 0.67}, "its_width_at_0_K_eV": {"HSE06": 0.56, "DD-r²SCAN": 0.56, "HISS": 0.6, "r²SCAN": 0.52}, "absorbed_light_that_frees_the_carrier_eV": {"HSE06": 2.94, "DD-r²SCAN": 3.24, "HISS": 3.58, "r²SCAN": 2.17}, "doubts_on_the_cross_section": "An attractive centre often captures much faster through its hydrogen-like states.", "direct_multiphonon_cross_section_at_300_K_cm²": {"HSE06": 1.1e-18, "DD-r²SCAN": 3.9e-20, "HISS": 1.8e-20, "r²SCAN": 4.2e-17}, "its_range_among_the_hybrids_in_decades": 1.8, "in_HSE06": {"coupling_eV_per_u½Å": 0.041, "coupling_taken_at": "Os_Ti(+2)", "Sommerfeld_factor_at_300_K": 1.4, "coefficient_at_300_K_cm³_per_s": 1.3e-11, "cross_section_cm²": {"150 K": 6.5e-19, "450 K": 2.8e-18}, "its_activation_energy_near_300_K_eV": 0.05}}, "hole_capture": {"reaction": "Os_Ti(+1) + h⁺ → Os_Ti(+2)", "centre": "repulsive", "energy_released_eV": {"HSE06": 1.29, "DD-r²SCAN": 1.39, "HISS": 1.46, "r²SCAN": 0.86}, "barrier_rests_on_an_extended_curve_in": "HSE06, DD-r²SCAN, HISS and r²SCAN", "barrier_on_the_curves_eV": {"HSE06": 0.05, "DD-r²SCAN": 0.07, "HISS": 0.06, "r²SCAN": 0.0}, "Marcus's_barrier_eV": {"HSE06": 0.04, "DD-r²SCAN": 0.07, "HISS": 0.05, "r²SCAN": 0.0}, "emitted_light_eV": {"HSE06": 0.41, "DD-r²SCAN": 0.52, "HISS": 0.47, "r²SCAN": 0.13}, "absorbed_light_that_frees_the_carrier_eV": {"HSE06": 2.2, "DD-r²SCAN": 2.3, "HISS": 2.47, "r²SCAN": 1.63}, "direct_multiphonon_cross_section_at_300_K_cm²": {"HSE06": 9.6e-17, "DD-r²SCAN": 5e-17, "HISS": 6.4e-17, "r²SCAN": 2.1e-16}, "its_range_among_the_hybrids_in_decades": 0.3, "in_HSE06": {"coupling_eV_per_u½Å": 0.006, "coupling_taken_at": "Os_Ti(+2)", "Sommerfeld_factor_at_300_K": 0.77, "coefficient_at_300_K_cm³_per_s": 6.3e-10, "cross_section_cm²": {"150 K": 1e-16, "450 K": 9.5e-17}, "its_activation_energy_near_300_K_eV": 0.0}}, "agreement_between_methods": {"the_level_lies": {"in the gap's lower half": "HSE06, DD-r²SCAN, HISS and r²SCAN"}, "the_lower_barrier_on_the_curves_is": {"the hole's": "HSE06, DD-r²SCAN, HISS and r²SCAN"}, "the_electron's_capture_is": {"inverted": "HSE06, DD-r²SCAN, HISS and r²SCAN"}, "the_hole's_capture_is": {"inverted": "HSE06, DD-r²SCAN, HISS and r²SCAN"}, "range_of_λ_among_the_hybrids_as_percent_of_its_mean": 11}, "atoms_in_HSE06": {"orbital_that_takes_the_carrier": "By Löwdin's projections at x = 0.5 and one k-point, which can make like atoms differ, it has 47% on Os1 (mostly d), 11% on O1 (mostly p), 10% on O2 (mostly p), 10% on O3 (mostly p) and 9% on O4 (mostly p), and 2% on the half of the atoms that is furthest from the defect.", "bonds_and_near_distances_that_change_most_Å_from_+2_to_+1": ["O4–Ti2 2.120 → 1.984", "Ti1–O3 2.115 → 1.997", "Ti3–O2 2.143 → 2.039", "Ti4–O1 2.165 → 2.062", "O4–Os1 1.885 → 1.957", "Ti2–O7 1.858 → 1.930"], "columns": "atom | place at x = 0, in Å from the defect's middle | move to x = 1, in Å | moments at x = 0 and 1, in μB | Bader charges likewise", "nearest_atoms": ["Os1 | 0.00 0.00 0.00 | 0.00 0.00 0.00 | 1.23 1.92 | 2.65 2.42", "O1 | -0.01 0.07 -1.87 | 0.01 0.00 -0.06 | 0.10 0.15 | -1.19 -1.27", "O2 | 1.25 -1.39 -0.04 | 0.05 -0.04 0.00 | 0.09 0.15 | -1.20 -1.27", "O3 | -1.28 1.38 0.07 | -0.05 0.04 0.00 | 0.09 0.13 | -1.21 -1.28", "O4 | -0.02 -0.08 1.88 | -0.01 0.00 0.07 | 0.08 0.12 | -1.21 -1.28", "O5 | 1.43 1.30 0.08 | -0.01 0.01 0.01 | 0.14 0.15 | -1.25 -1.27", "O6 | -1.45 -1.31 -0.05 | 0.01 0.00 0.00 | 0.11 0.12 | -1.26 -1.28", "Sr1 | -2.76 -0.01 1.95 | 0.01 0.01 -0.01 | 0.01 0.01 | 1.65 1.64", "Sr2 | 0.04 2.81 1.94 | -0.01 -0.02 -0.01 | 0.01 0.01 | 1.65 1.64", "Sr3 | 0.03 -2.80 1.96 | 0.01 0.02 -0.02 | 0.01 0.01 | 1.65 1.64", "Sr4 | -2.76 0.00 -2.02 | 0.02 0.01 0.01 | 0.01 0.01 | 1.65 1.64", "Sr5 | 2.82 0.01 1.96 | -0.01 -0.01 -0.02 | 0.01 0.01 | 1.65 1.64", "Sr6 | 0.02 -2.80 -2.01 | 0.02 0.03 0.01 | 0.01 0.01 | 1.65 1.64", "Sr7 | 2.81 0.03 -2.00 | -0.02 -0.01 0.01 | 0.01 0.01 | 1.65 1.65", "Ti1 | -2.79 2.85 -0.07 | 0.04 -0.03 0.00 | 0.00 0.01 | 2.40 2.41", "Ti2 | 0.04 0.01 4.00 | 0.01 -0.01 -0.07 | 0.00 0.01 | 2.41 2.41", "Ti3 | 2.87 -2.80 -0.01 | -0.03 0.03 -0.03 | 0.00 0.01 | 2.40 2.41", "Ti4 | 0.06 0.01 -4.03 | 0.00 0.00 0.04 | 0.00 0.01 | 2.39 2.40", "O7 | -0.02 0.07 5.86 | 0.01 0.00 0.01 | 0.00 0.00 | -1.32 -1.34"]}, "curves_in_HSE06": {"columns": "x | Q in u½Å | the cell's energy in eV above its own minimum, of Os_Ti(+2) | of Os_Ti(+1). Brackets mark a point that the curve leaves out, as one charge's electrons are changing their state there or before it, and a dash one that wasn't obtained.", "points": ["-1.97 | -3.04 | 2.619 | –", "-1.48 | -2.27 | 1.415 | (3.653)", "-0.99 | -1.52 | 0.612 | 2.389", "-0.49 | -0.75 | 0.145 | 1.334", "0.00 | 0.00 | 0.000 | 0.601", "0.25 | 0.38 | 0.037 | 0.339", "0.50 | 0.77 | 0.146 | 0.151", "0.75 | 1.15 | 0.326 | 0.038", "1.00 | 1.54 | (0.568) | 0.000", "1.48 | 2.28 | (1.118) | 0.144", "1.98 | 3.04 | (1.965) | 0.611", "2.46 | 3.79 | – | 1.418", "2.95 | 4.54 | – | 2.625"]}, "host_crystal": {"primitive_cell_Å": ["-5.5178 0.0000 0.0000", "0.0000 -5.5178 0.0000", "2.7589 2.7589 3.9129"], "supercell_matrix": [[-2, 1, 0], [-1, -1, 1], [2, 1, 3]], "nearest_image_Å": 12.3, "means_over_directions_in_r²SCAN": {"optical_permittivity": 5.65, "static_permittivity": 335.0, "mean_longitudinal_optical_phonon_meV": 91}, "masses_of_one_band_and_valley_in_HSE06": {"electron": {"density_of_states": 1.0, "harmonic_mean": 0.59}, "hole": {"density_of_states": 3.2, "harmonic_mean": 1.2}}}, "notes_on_the_results": {"notes_with_values_in_HSE06_unless_they_name_another_method": ["In HSE06, DD-r²SCAN and r²SCAN the carrier changes its orbital on the defect between the minima. The curves keep to one orbital, so barriers beyond that change are less sure.", "In the search for starts, HSE06's perfect cell of this host gained energy by distorting, and a defect's two charges may take unequal parts of that gain."]}, "run_times": ["HSE06 relaxation and search for lower electronic states in our DFT code, 3 runs (130 atoms): 24 to 37 s each on one H100.", "HSE06 in our DFT code: both charges' relaxations, the points of both curves, and the searches for lower electronic states (130 atoms): 313 s on one H100.", "HSE06 relaxation of the perfect supercell, and band edges in the primitive cell, in our DFT code (130 atoms): 22 s on one H100.", "HSE06 electron–phonon couplings with the band edges in our DFT code (130 atoms): 142 s on one H100.", "DD-r²SCAN in our DFT code: both charges' relaxations, the points of both curves, and the searches for lower electronic states (130 atoms): 302 s on one H100.", "DD-r²SCAN relaxation of the perfect supercell, and band edges in the primitive cell, in our DFT code (130 atoms): 32 s on one H100.", "HISS in our DFT code: both charges' relaxations, the points of both curves, and the searches for lower electronic states (130 atoms): 309 s on one H100.", "HISS relaxation of the perfect supercell, and band edges in the primitive cell, in our DFT code (130 atoms): 38 s on one H100.", "r²SCAN in our DFT code: both charges' relaxations, the points of both curves, and the searches for lower electronic states (130 atoms): 877 s on 32 vCPUs (AMD EPYC 9755).", "r²SCAN relaxation of the perfect supercell, and band edges in the primitive cell, in our DFT code (130 atoms): 18 s on 32 vCPUs (Intel Xeon)."]}